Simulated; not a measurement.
{"formula": "Sr4Sb2O", "space_group": "P2_1/m", "property": "Bader charges", "method": {"name": "r²SCAN+rVV10, with Bader's analysis of the density", "program": "our DFT code", "known_error": "In our tests on over 100 crystals, our DFT code's and VASP's mean charges of an element differed by 0.01 e in the median, and by about 0.3 e at most, in perchlorates, where our DFT code's match a calculation with all the electrons."}, "notes": ["Sites are numbered by element in the order of the structure's list, and are given only where an element's atoms differ by 0.05 e or more.", "A Bader charge is not an oxidation state: in a salt it's usually smaller, and in an alloy it also counts how the atoms share the space.", "Our own script averages the atoms' charges, and gives any maximum of the density on a bond between two like atoms of a non-metal or metalloid to those atoms.", "The values leave out spin–orbit coupling.", "The remaining notes are on the crystal's structure and ground state.", "Without spin–orbit coupling, a narrow gap in r²SCAN+rVV10 of a compound of Sb, Te, Hg or Tl can be too wide as well as too narrow."], "caution": "The crystal's structure or ground state is in some doubt; see the notes after the results.", "structure": {"cell": {"a": 6.962, "b": 7.236, "c": 9.708, "beta": 110.56}, "sites": [["Sr", "2e", 0.0701, 0.25, 0.3486], ["Sr", "2e", 0.1232, 0.25, 0.9486], ["Sr", "4f", 0.5049, 0.0077, 0.2658], ["Sb", "2e", 0.6951, 0.25, 0.0362], ["Sb", "2e", 0.7979, 0.25, 0.5806], ["O", "2e", 0.28, 0.25, 0.2082]], "relaxed_in": "r²SCAN+rVV10", "starting_structure": "a calculated one from the Alexandria database"}, "values": {"mean_charges_e": {"Sr": 1.4, "Sb": -2.06, "O": -1.49}, "charges_of_unlike_sites_e": {"Sr1": 1.42, "Sr2": 1.44, "Sr3": 1.38, "Sb1": -2.03, "Sb2": -2.09}, "mean_basin_volumes_Å3": {"Sr": 22.4, "Sb": 61.0, "O": 17.5}}, "ground_state": {"method": "r²SCAN+rVV10", "program": "our DFT code", "energy_above_hull_meV_per_atom": 105, "magnetic_order": "none"}, "notes_on_the_results": {"notes": ["The remaining notes are on the crystal's structure and ground state.", "The crystal lies 105 meV per atom above another structure of this formula, one from the Materials Project in space group I4/mmm."]}, "run_times": {"this_property": ["Our DFT code, r²SCAN+rVV10 single point with Bader charges (14 atoms, 90 k-points): 17 s on 16 vCPUs (Intel Xeon)."]}}